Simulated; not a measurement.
{"formula": "K3MnCl5", "space_group": "I4/mcm", "property": "magnetic ground state among collinear orders", "method": {"name": "r²SCAN+U+rVV10 (U = 1.7 eV on Mn)", "program": "dft", "known_error": "On oxides and halides with a U in our tests, it told rightly whether a magnet has a net moment or is an antiferromagnet in 158 of 184, missed measured ordered moments by 0.3 μB on average, and gave an order to 10 of 11 that really have none. Its competing phases and elements may have used any of our builds. Put on one zero, their energies agreed within 0.13 meV per atom in nine of ten, but about one magnetic run in fifty ended in another state."}, "notes": ["The moments are spins alone, and a site's is that within a sphere whose radius is about 0.4 of its atom's shortest bond.", "A label such as Cl2 counts that element's sites, in the structure's order.", "In our tests on five chlorides and bromides, the gap in r²SCAN with a U was up to 1.5 eV too narrow."], "caution": "Some of these results are doubtful; see the notes after them.", "structure": {"cell": {"a": 8.268, "c": 14.337}, "sites": [["K", "4a", 0, 0, 0.25], ["K", "8h", 0.1567, 0.6567, 0], ["Mn", "4b", 0, 0.5, 0.25], ["Cl", "4c", 0, 0, 0], ["Cl", "16l", 0.1561, 0.6561, 0.3524]], "relaxed_in": "r²SCAN+U+rVV10 (U = 1.7 eV on Mn)", "starting_structure": "a calculated one from the Alexandria database"}, "values": {"magnetic_order": "antiferromagnetic", "kind_of_order_is_decided_in_this_method": true, "net_moment_μB_per_formula_unit": 0.0, "site_moments_μB": {"Mn": [4.29, -4.29], "Cl2": [0.04, -0.04]}, "list_of_orders": [{"order": "the ground state's order (spins opposed in all of the Mn–Mn pairs at 5.85 Å and all at 7.17 Å)", "energy_meV_per_magnetic_atom": -1.2}, {"order": "spins opposed in all of the Mn–Mn pairs at 5.85 Å and none at 7.17 Å", "energy_meV_per_magnetic_atom": -1.0}, {"order": "spins opposed in half of the Mn–Mn pairs at 5.85 Å and all at 7.17 Å", "energy_meV_per_magnetic_atom": -0.7}, {"order": "spins opposed in half of the Mn–Mn pairs at 5.85 Å and half at 7.17 Å", "energy_meV_per_magnetic_atom": -0.6}, {"order": "parallel spins", "energy_meV_per_magnetic_atom": 0}]}, "ground_state": {"method": "r²SCAN+U+rVV10", "program": "dft", "energy_above_hull_meV_per_atom": 40}, "notes_on_the_results": {"notes": ["By their coarse meshes of k-points, the list's energies can be several meV off.", "Spins are opposed in all of the Mn–Mn pairs at 5.85 Å and in all at 7.17 Å. The spins form alternating (101) layers, 3.6 Å apart.", "This is the lowest state found from seven collinear starts. The list's distances and energies, per Mn, are from rougher runs with fewer k-points, on the structure relaxed from parallel spins. With the full k-points, and relaxed only where that promised a gain, this state lies 1.2 meV per Mn below parallel spins. Relaxing this order promised next to no gain, so its structure is the one to which the parallel start relaxed. The list leaves out further states, from −0.5 up."]}}